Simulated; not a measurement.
{"formula": "CsNa2CeI6", "space_group": "R3", "property": "orbital make-up of the electronic states", "method": {"name": "r²SCAN+U (U = 1 eV on Ce), with Löwdin's projections of the states", "program": "dft", "known_error": "We haven't tested it with a U on an f shell, and without a U another choice of orbitals often changes a share by 10 to 60% of itself, and typically moves a centre by 0.1 eV, or by 0.3 for an early metal's d and 0.7 for a metal's p."}, "notes": ["The DFT code projects the states on free atoms' orbitals, made orthogonal by Löwdin's method, and our own script averages over energy, so counts and shares are approximate.", "A shell's centre is the mean energy of the middle 80% of its filled states, over all its element's atoms, and its marks are the means around their 10% and 90% points. Its count includes its share of the bonds, so a formally empty shell has one too.", "Energies are from the valence-band top, and states are counted down to −12 eV, or −17 for Cs 5p, Ce 5d and I 5p. A shell may have gaps between its marks, so its centre is a mean and needn't be a level. Weight in a distant band can pull a mark far out, and the centre too.", "The U lowers the filled states of the shell that it acts on and raises the empty ones, so these figures depend on its size.", "The shares of the highest filled and the lowest empty state are means over any states that are degenerate with them. Those within 0.3 eV can differ, since a flatter band nearby can outweigh that state.", "The rest of the states lies in shells that aren't named, such as most elements' outer s, or in no orbital, as between the atoms. Most metals' empty p shells aren't projected on, so their neighbours' counts and shares take in part of that weight.", "The empty d shell of Cs isn't projected on, so the other atoms' shares take in part of that weight.", "The d shell of Ce is wide enough to take in part of the neighbours' states, so its weight in the filled states can be too high.", "These states are calculated without spin–orbit coupling, which would split Ce 4f, Cs 5p and I 5p.", "The remaining notes are on the crystal's structure and ground state.", "In our tests on UO₂, CeO₂ and CeF₃, the gap in r²SCAN+U was about 1 to 3 eV too narrow (against the measured gaps in Chen and Kaltsoyannis, J. Phys. Chem. C 126, 11426, 2022; Lukens et al., Chemical Science, 2023; and Itoh et al., Journal of Luminescence, 2009).", "r²SCAN+U can choose the wrong magnetic order, or give one to a crystal that really has none."], "caution": "The crystal's structure or ground state is in some doubt; see the notes after the results.", "values": {"filled_shells": {"Cs 5p": {"electrons_per_atom": 6.0, "centre_eV": -7.59, "lower_mark_eV": -7.6, "upper_mark_eV": -7.5}, "Ce 5d": {"electrons_per_atom": 1.7, "centre_eV": null, "lower_mark_eV": null, "upper_mark_eV": -1.2}, "Ce 4f": {"electrons_per_atom": 1.2, "centre_eV": -0.07, "lower_mark_eV": -0.9, "upper_mark_eV": 0.0}, "I 5p": {"electrons_per_atom": 5.5, "centre_eV": -1.36, "lower_mark_eV": -2.2, "upper_mark_eV": -0.6}}, "shares_within_0.3_eV_of_the_valence_band_top_percent": {"Ce 4f": 99, "I 5p": 1}, "shares_within_0.3_eV_of_the_conduction_band_bottom_percent": {"Ce 4f": 96, "I 5p": 3, "the rest": 1}, "shares_of_the_highest_filled_state_percent": {"Ce 4f": 98, "I 5p": 2}, "shares_of_the_lowest_empty_state_percent": {"Ce 4f": 97, "I 5p": 2, "the rest": 1}, "other_spins_edge_below_the_valence_band_top_eV": 0.45, "other_spins_edge_above_the_conduction_band_bottom_eV": 0.89, "top_and_bottom_have_opposite_spins": false}, "structure": {"cell": {"a": 8.314, "c": 22.78}, "sites": [["Cs", "3a", 0, 0, 0], ["Na", "3a", 0, 0, 0.2033], ["Na", "3a", 0, 0, 0.7213], ["Ce", "3a", 0, 0, 0.5318], ["I", "9b", 0.004, 0.3368, 0.1271], ["I", "9b", 0.1034, 0.7615, 0.2886]], "relaxed_in": "r²SCAN+U (U = 1 eV on Ce)", "starting_structure": "a calculated one from the Alexandria database"}, "ground_state": {"method": "r²SCAN+U", "program": "dft", "energy_above_hull_meV_per_atom": 29, "magnetic_order": "ferromagnetic", "kind_of_order_is_decided_in_this_method": false}, "notes_on_the_results": {"notes": ["Part of Ce 5d lies far down, among the s bands, which pull its lower mark down to −9.8 eV, and can pull its centre too, which comes out at −2.48 eV, so neither is given as a value.", "The highest energy at which Cs 5p holds most of the states is −7.52 eV, and the next band begins 4.80 eV above that.", "The remaining notes are on the crystal's structure and ground state.", "The magnetic order is undecided, since the lowest states are too close to rank with confidence. The spins lie 8.3 Å or more apart and hardly couple, so they would be paramagnetic at all but the lowest temperatures.", "The electrons with a U may settle in several states, and this is the lowest that a search found in this cell."]}, "run_times": {"this_property": ["r²SCAN+U single point with density of states (10 atoms, 4×4×4 k-mesh, 8×8×8 k-mesh for the density of states, spin-polarised): 4.3 min on 16 vCPUs (Intel Xeon)."]}}